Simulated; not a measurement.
{"formula": "Sr4Zn3Si5", "space_group": "P-6m2", "property": "orbital make-up of the electronic states", "method": {"name": "r²SCAN, with Löwdin's projections of the states", "program": "our DFT code", "known_error": "In our tests on 61 crystals, our DFT code and VASP agreed within 0.05 eV on a centre and 1 point on a share nine times in ten, but another choice of orbitals often changes a share by 10 to 60% of itself, and typically moves a centre by 0.1 eV, or by 0.3 for an early metal's d and 0.7 for a metal's p."}, "notes": ["Our DFT code projects the states on free atoms' orbitals, made orthogonal by Löwdin's method, and our own script averages over energy, so counts and shares are approximate.", "A shell's centre is the mean energy of the middle 80% of its filled states, over all its element's atoms, and its marks are the means around their 10% and 90% points. Its count includes its share of the bonds, so a formally empty shell has one too.", "In our tests against measurement (in arXiv:1505.05245 and arXiv:2007.11150), r²SCAN put the d states of Zn and Cd 1.6 to 3.2 eV too high.", "Energies are from the Fermi level, and states are counted down to −17 eV. A shell may have gaps between its marks, so its centre is a mean and needn't be a level. Weight in a distant band can pull a mark far out, and the centre too.", "Densities of states are of both spins, and are converged to about 5%, except beside narrow peaks and in dips. Those at the Fermi level are averaged over about 0.1 eV, so beside a steep edge they take in its tail.", "The rest of the states lies in shells that aren't named, such as most elements' outer s, or in no orbital, as between the atoms. Most metals' empty p shells aren't projected on, so their neighbours' counts and shares take in part of that weight.", "The empty d shell of Sr is projected on for the shares, and not for the counts.", "The d shell of Sr is wide enough to take in part of the neighbours' states, so its weight at the Fermi level can be too high."], "structure": {"cell": {"a": 4.232, "c": 18.297}, "sites": [["Sr", "2g", 0, 0, 0.1248], ["Sr", "2g", 0, 0, 0.3733], ["Zn", "1c", "1/3", "2/3", 0], ["Zn", "2i", "2/3", "1/3", 0.2507], ["Si", "1d", "1/3", "2/3", 0.5], ["Si", "1e", "2/3", "1/3", 0], ["Si", "1f", "2/3", "1/3", 0.5], ["Si", "2h", "1/3", "2/3", 0.2481]], "relaxed_in": "r²SCAN", "starting_structure": "a calculated one from the Materials Project"}, "values": {"filled_shells": {"Zn 3d": {"electrons_per_atom": 10.0, "centre_eV": -7.54, "lower_mark_eV": -7.9, "upper_mark_eV": -7.2}, "Si 3p": {"electrons_per_atom": 3.8, "centre_eV": -2.44, "lower_mark_eV": -5.9, "upper_mark_eV": -0.8}}, "states_at_the_fermi_level_per_eV_per_atom": 0.3, "mean_states_per_eV_per_atom_in_ranges_from_the_fermi_level": {"−1.5 to 0 eV": 0.5, "−0.3 to 0 eV": 0.25, "0 to 0.3 eV": 0.32, "0 to 1.5 eV": 0.35}, "shares_at_the_fermi_level_percent": {"Si 3p": 39, "Sr 4d": 37, "Zn 3d": 1, "the rest": 23}, "states_at_the_fermi_level_per_eV_per_atom_of_its_element": {"Sr 4d": 0.33, "Zn 3d": 0.009, "Si 3p": 0.28}}, "ground_state": {"method": "r²SCAN", "program": "our DFT code", "energy_above_hull_meV_per_atom": 39, "magnetic_order": "none"}, "notes_on_the_results": {"notes": ["Within 1.5 eV of the Fermi level the density of states, per eV and atom and averaged over about 0.1 eV, is highest (0.89) at −1.15 eV. It stays above half of that from −1.78 to −0.93 eV, which reaches beyond those 1.5 eV. Within 1.5 eV of the Fermi level it is lowest (0.25) at −0.15 eV."]}, "run_times": {"this_property": ["Our DFT code, r²SCAN single point with density of states, 2 runs (12 atoms, 300 k-points, 1,296-point k-mesh for the density of states): 29 to 30 s each on 16 vCPUs (AMD EPYC).", "Of these, the runs added for the analysis of the shells (methods run: r²SCAN) used 8.0 vCPU-minutes.", "Of these, the runs added for the analysis of the Fermi level (methods run: r²SCAN) used 7.7 vCPU-minutes.", "A calculation may also rest on runs that weren't added for it."]}}